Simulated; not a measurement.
{"formula": "K2NaCrO4", "space_group": "I-4", "property": "relaxed structure and formation energy", "method": {"name": "r²SCAN+U (U = 1 eV on Cr)", "program": "dft", "known_error": "On oxides and halides with a U in our tests, it missed measured formation enthalpies by 0.03 eV per atom and volumes by 1% on average. Its competing phases and elements may have used any of our builds. Put on one zero, their energies agreed within 0.13 meV per atom in nine of ten, but about one magnetic run in fifty ended in another state."}, "notes": ["A learned potential took the relaxation's first steps, and DFT finished it. No distortion of lower symmetry was looked for, except any that an order of spins or orbitals brings, so the crystal may be unstable against one.", "The hull is built from a list of measured and predicted phases of these elements, in the same method. Most of those were relaxed by a learned potential and then loosely by DFT, which in a few left the potential's cell as it was.", "The energies of the metals with a U, and of O₂, F₂ and Cl₂, each have a shift that is fitted to measured formation enthalpies.", "A label such as K1 counts that element's sites, in the structure's order.", "The formation energy is relative to bcc K, bcc Na, Cr's fitted energy and O₂'s fitted energy.", "Our list of phases has no other structure of this formula, so none was compared.", "Its gap is called direct or indirect in the zone of the magnetic cell, which is twice as large as the crystal's primitive cell and folds its bands.", "r²SCAN+U can choose the wrong magnetic order, or give one to a crystal that really has none."], "caution": "Some of these results are doubtful; see the notes after them.", "structure": {"cell": {"a": 6.045, "c": 7.152}, "sites": [["K", "2a", 0, 0, 0], ["K", "2c", 0, 0.5, 0.25], ["Na", "2b", 0, 0, 0.5], ["Cr", "2d", 0, 0.5, 0.75], ["O", "8g", 0.1431, 0.3097, 0.6222]], "relaxed_in": "r²SCAN+U (U = 1 eV on Cr)", "before_relaxation": {"source": "a calculated one from the Alexandria database", "space_group": "I-4", "cell": {"a": 6.077, "c": 7.528}, "sites": [["K", "2a", 0, 0, 0], ["K", "2c", 0, 0.5, 0.25], ["Na", "2b", 0, 0, 0.5], ["Cr", "2d", 0, 0.5, 0.75], ["O", "8g", 0.1456, 0.3078, 0.6267]]}}, "values": {"formation_energy_eV_per_atom": -1.966, "energy_above_hull_meV_per_atom": 25, "band_gap_eV": 0.69, "gap_is_direct": false, "least_direct_gap_eV": 0.84, "density_g_per_cm3": 2.76, "volume_Å3_per_atom": 16.34, "magnetic_order": "antiferromagnetic", "kind_of_order_is_decided_in_this_method": false, "net_moment_μB_per_formula_unit": 0.0, "dimensions_of_bonding": 3, "is_polar": false, "nearest_neighbours_Å": {"Cr–O": 1.7, "Na–O": 2.24, "K–O": 2.6}, "neighbours": {"K1": "4 O at 2.60 Å [KO₄, with angles of 97 and 141°; 4 more O at 3.40 Å]", "K2": "8 O (4 at 3.00 and 4 at 3.03 Å) [distorted KO₈ triangular dodecahedron]", "Na": "4 O at 2.24 Å [NaO₄, with angles of 99 and 134°]", "Cr": "4 O at 1.70 Å [CrO₄ tetrahedron, angles 107 to 115°]", "O": "1 Cr at 1.70 Å, 1 Na at 2.24 Å and 3 K (1 at 2.60, 1 at 3.00 and 1 at 3.03 Å)"}, "shortest_distances_of_other_pairs_Å": {"K–K": 3.51, "K–Na": 3.51, "K–Cr": 3.51, "Na–Cr": 3.51}, "lowest_mixture_of_other_formulas": [{"formula": "K3CrO4", "space_group": "Pnma", "share_of_atoms": 0.5, "formation_energy_eV_per_atom": -2.002, "structure_is_from": "Alexandria"}, {"formula": "Na4CrO4", "space_group": "P-1", "share_of_atoms": 0.281, "formation_energy_eV_per_atom": -1.9, "structure_is_from": "the Materials Project"}, {"formula": "K2CrO4", "space_group": "Pnma", "share_of_atoms": 0.219, "formation_energy_eV_per_atom": -2.085, "structure_is_from": "the Materials Project"}], "energy_above_that_mixture_meV_per_atom": 25}, "notes_on_the_results": {"notes": ["The lowest orders that were compared lie within 1 meV per magnetic atom of each other, so in this method the crystal would order only below about 10 K, if at all, unless other pairs of spins couple more strongly.", "Through its 4 O, Na shares corners with 4 Cr. Through its 4 O, Cr shares corners with 4 Na. That count leaves out K.", "The magnetic order is undecided, since the lowest states are too close to rank with confidence.", "The gap depends on the order: in r²SCAN+U and on the same k-points, another state, with a net moment of 1.0 μB per formula unit, has a gap that is 0.16 eV narrower.", "Occupations of the d shells' natural orbitals, out of 1 for each spin, with U = 1 eV on Cr: Cr, majority 0.96, 0.45, 0.41, 0.39 × 2 and minority 0.39, 0.37 × 2, 0.33, 0.27.", "The electrons with a U may settle in several states, and this is the lowest that a search found in this cell.", "In our tests on oxides of tetravalent or pentavalent Cr, so narrow a gap in r²SCAN with a U was typically a quarter of HSE06's. So it may be several times too narrow, though the only one that we could set against measurement was too wide."]}, "run_times": {"relaxation_and_ground_state": ["The learned potential PET-OMat, first guess at the structure, which DFT may not use (8 atoms): 8 s on 4 vCPUs (Intel Xeon).", "r²SCAN+U single point, 10 runs: from 5 s (8 atoms, 128 k-points, light settings) to 28 s (8 atoms, 360 k-points, spin-polarised) on 4 vCPUs (AMD EPYC), summing to 2.1 min.", "r²SCAN+U single point, 4 runs (spin-polarised): from 11 s (32 atoms, 32 k-points, light settings) to 24 s (16 atoms, 144 k-points) on 16 vCPUs (AMD EPYC), summing to 61 s.", "r²SCAN+U search for the lowest filling of the orbitals, 2 runs (spin-polarised, light settings): 12 s (8 atoms, 16 k-points) and 12 s (16 atoms, 8 k-points) on 4 vCPUs.", "r²SCAN+U relaxation (8 atoms, 5×5×5 k-mesh, spin-polarised, 6 steps): 10 s on 16 vCPUs (Intel Xeon).", "r²SCAN+U single point with band energies, 2 runs (16 atoms, 144 k-points, spin-polarised): 25 s (bands at 42 k-points) and 61 s (bands at 155 k-points) on 16 vCPUs (AMD EPYC).", "Together these used 52 vCPU-minutes."]}}